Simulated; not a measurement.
{"formula": "CrPd4PtP", "space_group": "P4/mmm", "property": "Bader charges", "method": {"name": "r²SCAN, with Bader's analysis of the density", "program": "our DFT code", "known_error": "In our tests on over 100 crystals, our DFT code's and VASP's mean charges of an element differed by 0.01 e in the median, and by about 0.3 e at most, in perchlorates, where our DFT code's match a calculation with all the electrons."}, "notes": ["A Bader charge is not an oxidation state: in a salt it's usually smaller, and in an alloy it also counts how the atoms share the space.", "Our own script averages the atoms' charges, and gives any maximum of the density on a bond between two like atoms of a non-metal or metalloid to those atoms.", "Electrons between the atoms, as in an electride, count as an atom's unless the density has a maximum there.", "The values leave out spin–orbit coupling.", "The remaining notes are on the crystal's structure and ground state.", "r²SCAN puts the magnetic metals Cr, Fe and Co too low in energy beside many of their compounds, so one that has been made can seem unstable, most of all where that element is among its competing phases.", "r²SCAN can give a metal moments that are too large, or that the real one lacks, and can choose the wrong order."], "structure": {"cell": {"a": 3.889, "c": 6.898}, "sites": [["Cr", "1a", 0, 0, 0], ["Pd", "4i", 0, 0.5, 0.2947], ["Pt", "1c", 0.5, 0.5, 0], ["P", "1d", 0.5, 0.5, 0.5]], "relaxed_in": "r²SCAN", "starting_structure": "a calculated one from the Open Quantum Materials Database"}, "values": {"mean_charges_e": {"Cr": 1.05, "Pd": -0.11, "Pt": -0.71, "P": 0.1}, "mean_basin_volumes_Å3": {"Cr": 10.6, "Pd": 15.7, "Pt": 19.0, "P": 12.1}}, "ground_state": {"method": "r²SCAN", "program": "our DFT code", "energy_above_hull_meV_per_atom": 31, "magnetic_order": "ferromagnetic"}, "run_times": {"this_property": ["Our DFT code, r²SCAN single point with Bader charges (7 atoms, 1,024 k-points, spin-polarised): 69 s on 4 vCPUs (AMD EPYC)."]}}